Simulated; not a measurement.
{"formula": "CsScP2Se3S4", "space_group": "C2", "property": "band gap", "method": {"name": "HSE06, without phonons or spin–orbit coupling, but for the values that name the coupling", "program": "dft", "known_error": "In our tests on 150 semiconductors to which it gave 1 to 4 eV, HSE06 missed the measured gap by 0.3 eV on average, and was up to about 1 eV too narrow in ionic ones."}, "structure": {"cell": {"a": 8.936, "b": 10.033, "c": 6.78, "beta": 96.24}, "sites": [["Cs", "2a", 0, 0, 0], ["Sc", "2b", 0, 0.6297, 0.5], ["P", "4c", 0.1977, 0.2693, 0.5907], ["Se", "2b", 0, 0.1268, 0.5], ["Se", "4c", 0.1196, 0.4377, 0.7532], ["S", "4c", 0.1686, 0.6538, 0.2172], ["S", "4c", 0.1953, 0.803, 0.6517]], "relaxed_in": "r²SCAN+rVV10", "starting_structure": "a calculated one from the Open Quantum Materials Database"}, "values": {"band_gap_eV": 2.64, "gap_type": "direct", "valence_top_at": "Γ", "conduction_bottom_at": "Γ", "least_direct_gap_eV": 2.64, "band_gap_with_spin_orbit_eV": 2.62}, "ground_state": {"method": "r²SCAN+rVV10", "program": "dft", "energy_above_hull_meV_per_atom": 2, "band_gap_eV": 1.96, "magnetic_order": "none"}, "notes_on_the_results": {"notes": ["The gap with spin–orbit coupling is HSE06's, less the 0.02 eV that the coupling takes from the gap in r²SCAN on this structure."]}, "run_times": {"this_property": ["HSE06 single point with band energies (11 atoms, 45 k-points, bands at 6 k-points): 36 s on 16 vCPUs (Intel Xeon).", "r²SCAN single point, 2 runs (11 atoms): 10 s (36 k-points) and 33 s (144 k-points) on 4 vCPUs (Intel Xeon).", "r²SCAN single point with band energies (11 atoms, 36 k-points, bands at 72 k-points): 6 s on 16 vCPUs (AMD EPYC).", "r²SCAN single point with band energies (11 atoms, 36 k-points, bands at 5 k-points): 15 s on 4 vCPUs (Intel Xeon).", "r²SCAN+SOC single point with band energies (11 atoms, 36 k-points, with a search for the band edges over many further k-points): 47 s on 16 vCPUs (Intel Xeon).", "Together these used 28 vCPU-minutes.", "Of these, the runs added for a study of the band edges with spin–orbit coupling (methods run: r²SCAN, r²SCAN+SOC) used 18 vCPU-minutes.", "A calculation may also rest on runs that weren't added for it."]}}